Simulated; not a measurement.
{"formula": "Ca3Zr2O7", "space_group": "Cmcm", "property": "Seebeck coefficient against doping and temperature", "of": {"carriers": "holes"}, "method": {"name": "Boltzmann equation at a constant relaxation time, on r²SCAN's bands with spin–orbit coupling", "program": "The DFT code and BoltzTraP2 26.3.1", "known_error": "In our only tests with gaps over 1 eV in r²SCAN, on three oxides and TiCoSb, whose gaps reach 2.2 eV, it fell short of all 14 measured coefficients, typically by a third. Our checks add no k-points between the lines that a note describes, so a value can occasionally be off by several times what they show, above all where many bands cross near an edge, as in a supercell."}, "notes": ["Each mass is that of one parabolic band with as many holes and the same conductivity or Seebeck coefficient.", "The values without an axis are for grains of all orientations side by side.", "While one sign of carrier conducts, the coefficient depends on how the relaxation time changes with energy, and not on its length. The second set of values has scattering in proportion to the density of states, which in doped crystals missed measurements by more, nearly always falling short, and sometimes had the wrong sign.", "Doping only moves the Fermi level in the static crystal's bands, which is crude at 10²¹ per cm³. Phonon drag and polarons are left out, and whether the crystal can be so doped or so heated isn't calculated.", "The remaining notes are on the crystal's structure and ground state.", "The gap in r²SCAN is typically 20 to 30% too narrow, by our tests."], "caution": "Some of these results are doubtful; see the notes after them.", "structure": {"cell": {"a": 19.847, "b": 5.753, "c": 5.738}, "sites": [["Ca", "4c", 0, 0.2217, 0.25], ["Ca", "8g", 0.1923, 0.2435, 0.25], ["Zr", "8g", 0.1014, 0.745, 0.25], ["O", "4c", 0, 0.6296, 0.25], ["O", "8e", 0.0763, 0, 0], ["O", "8e", 0.3726, 0, 0], ["O", "8g", 0.2008, 0.8529, 0.25]], "relaxed_in": "r²SCAN", "starting_structure": "a calculated one from the Materials Project"}, "values": {"net_doping_per_cm3": [1e+18, 1e+19, 1e+20, 1e+21], "seebeck_coefficient_microvolt_per_K": {"300 K": [675, 477, 287, 124], "600 K": [783, 585, 388, 200], "900 K": [837, 639, 441, 247]}, "seebeck_coefficient_with_scattering_by_density_of_states_microvolt_per_K": {"300 K": [544, 348, 162, 43], "600 K": [683, 485, 290, 115], "900 K": [755, 557, 360, 171]}, "seebeck_coefficient_by_axis_microvolt_per_K": {"a": {"300 K": [673, 475, 283, 114], "600 K": [776, 578, 381, 193], "900 K": [832, 634, 436, 242]}, "b": {"300 K": [669, 472, 279, 107], "600 K": [782, 584, 387, 202], "900 K": [845, 647, 449, 257]}, "c": {"300 K": [679, 482, 294, 138], "600 K": [786, 588, 391, 200], "900 K": [833, 635, 437, 241]}}, "conductivity_over_relaxation_time_1e18_per_ohm_m_s": {"300 K": [0.0096, 0.095, 0.91, 6.8], "600 K": [0.0056, 0.056, 0.55, 4.8], "900 K": [0.0039, 0.039, 0.38, 3.6]}, "conductivity_over_relaxation_time_by_axis_1e18_per_ohm_m_s": {"a": {"300 K": [0.0052, 0.052, 0.49, 3.6], "600 K": [0.0029, 0.029, 0.28, 2.4], "900 K": [0.0019, 0.019, 0.19, 1.8]}, "b": {"300 K": [0.01, 0.1, 0.96, 6.8], "600 K": [0.0056, 0.056, 0.55, 4.7], "900 K": [0.0039, 0.039, 0.39, 3.6]}, "c": {"300 K": [0.014, 0.13, 1.3, 10], "600 K": [0.0083, 0.083, 0.81, 7.3], "900 K": [0.0057, 0.057, 0.57, 5.3]}}, "fermi_level_below_the_valence_band_top_eV": {"300 K": [-0.13, -0.07, -0.01, 0.07], "600 K": [-0.35, -0.23, -0.11, 0.02], "900 K": [-0.59, -0.41, -0.23, -0.04]}, "conductivity_mass_in_electron_masses": {"300 K": [2.9, 3.0, 3.1, 4.2], "600 K": [5.1, 5.1, 5.1, 5.8], "900 K": [7.3, 7.3, 7.3, 7.9]}, "seebeck_mass_in_electron_masses": {"300 K": [4.1, 4.1, 4.3, 4.7], "600 K": [4.7, 4.7, 4.7, 4.8], "900 K": [4.8, 4.8, 4.8, 4.7]}, "highest_power_factor_over_relaxation_time_1e10_W_per_m_K2_s": {"300 K": 11, "600 K": 19, "900 K": 22}, "doping_at_that_power_factor_per_cm3": {"300 K": 6e+20, "600 K": 1e+21, "900 K": 1e+21}, "seebeck_coefficient_at_that_power_factor_microvolt_per_K": {"300 K": 161, "600 K": 200, "900 K": 247}, "gap_of_these_bands_eV": 4.06}, "ground_state": {"method": "r²SCAN", "program": "dft", "energy_above_hull_meV_per_atom": 61, "magnetic_order": "none"}, "notes_on_the_results": {"notes": ["The bands have a gap of 4.06 eV, against a gap of 4.06 eV without spin–orbit coupling.", "Within 0.3 eV of their top, the valence bands have maxima at Γ (one valley), at a point near k = (1, 0.44, 0) (2 valleys, 0.03 eV lower), at the zone-boundary point k = (0.5, 0.5, 0) (one valley, 0.10 eV lower), at a point near k = (0.99, 0.46, 0) (2 valleys, 0.12 eV lower) and further off at other points. Here k is in the reciprocal axes of the conventional cell. Valleys with a barrier of under 15 meV between them count as one. Where two bands cross, the interpolation can make the crossing look like a valley.", "The sums count the calculated bands' states within 1.2 eV of the band edges, with BoltzTraP2's limit on the Fermi function's argument (fd._FD_XMAX) set to 60. For the second set, our script finds the mean squared velocity at each energy in bins of 0.005 meV, on up to eight randomly shifted k-meshes.", "BoltzTraP2 interpolated the bands from 507 k-points that symmetry leaves distinct, and misses further points near the edges by about 1 meV. The crystal's lattice planes lie up to 9.9 Å apart, so each k-point near a band edge was put on a line of 16 across the zone, at right angles to those planes. As a check, the sums were repeated with lines of half as many, and with a Fourier series that is smoother from one line to the next, each time with other random shifts. That changes the given tables of Seebeck coefficients and conductivities by 3% or less, with a coefficient's size taken as at least 86 μV/K and at most 500.", "The highest power factor is sought among the dopings of 10¹⁷ to 10²¹ per cm³ that give the coefficient the carriers' own sign, and leave the Fermi level within 0.5 eV of the gap. At 600 and 900 K it is still rising at one of those limits.", "The remaining notes are on the crystal's structure and ground state.", "Another structure of this formula, one built by analogy in space group Cmc2_1, lies 37 meV per atom below the crystal."]}, "run_times": {"this_property": ["r²SCAN+SOC single point with band energies, 3 runs (24 atoms, 32 k-points): from 34 s (bands at 35 k-points) to 73 s (bands at 90 k-points) on 16 vCPUs (AMD EPYC), summing to 2.5 min.", "r²SCAN+SOC single point with band energies, 2 runs (24 atoms, 32 k-points): 2.5 min (bands at 189 k-points) and 2.7 min (bands at 188 k-points) on 16 vCPUs (Intel Xeon).", "BoltzTraP2, band interpolation and Boltzmann transport, 3 runs (24 atoms, 24 bands): from 27 s to 34 s (both of those: 507 irreducible k-points) on 4 vCPUs (AMD EPYC), summing to 89 s.", "BoltzTraP2, band interpolation and search for valleys (24 atoms, 24 bands, 136 irreducible k-points): 3 s on 4 vCPUs (AMD EPYC).", "Together these used 2.2 vCPU-hours."]}}